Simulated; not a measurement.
{"step": "Cu(hfac)(cod)* → Cu(cyclo[CCH2CH2CHCHCH2CH2CH])(hfac)* + H*", "covered_by": "CH3CH(CH2)CH3*, 3 in the cell, or 1.6 a nm²", "abbreviations": {"CH3CH(CH2)CH3": "isobutyl, C4H9", "cod": "1,5-cyclooctadiene, C8H12", "hfac": "hexafluoroacetylacetonate, C5HO2F6"}, "face": "θ-CuAl₂(001)", "about": "Part of a network of reactions for the thermal atomic layer deposition of CuAl2 on itself. The slab was cut from the crystal at rev-vdW-DF2's lattice (a = 6.044, c = 4.870 Å), and is 7.1 Å thick, with its lowest 55% of atoms held and Al outermost. In rev-vdW-DF2 it had the lowest surface energy of 29 endings of 9 low-index faces that aren't polar, each in its smallest cell, at chemical potentials midway between those of the film's equilibria with its two neighbouring solids. In rev-vdW-DF2's tests of this slab with Cl, CO and an adatom, a finer k-mesh than the energies' moved an energy of adsorption by up to 0.07 eV (5.8%), a wider cell (where the site was the same) by 0.02 eV (1.8%), and more held layers by 0.10 eV (8.0%), where the percentages are of those energies' mean size. The film is taken to be this form of the crystal, though it may grow in another, or be amorphous.", "method": "Plane-wave PAW DFT in our DFT code. rev-vdW-DF2 made the structures and vibrations, from starts that learned potentials proposed, and r²SCAN+rVV10, optB88-vdW and RPBE are single points on those structures. optB88-vdW is close kin to rev-vdW-DF2, so their agreement shows little. RPBE has no dispersion, so it binds large fragments too weakly, to the slab and to each other. A star marks what is adsorbed. Energies are electronic, with no zero-point energy unless they say so. PET-MAD ran with D3 dispersion. The slab is Al80Cu30, with its lowest 60 atoms held, in a cell of 1.83 nm² by 27.5 Å, with a dipole correction. Its k-mesh is 2×2 shifted for structures and 3×3 for energies, which are extrapolated from a Gaussian smearing of 0.2 eV. Each energy had a search for lower electronic states. rev-vdW-DF2's also tested for a magnet, and the other methods have spin only where it found one. In a bond or a structure the slab's atoms are marked (s) and the layer's (l), and z is from the slab's highest atom under the layer alone. Atoms count as bonded within 1.22 times the sum of their covalent radii plus 0.1 Å, and hollows of different stacking aren't told apart. Wavenumbers are with the slab held still, so by the reduced mass the stretch of a bond to one of its atoms is too low, by up to about half where that atom is much the lighter. The layer is held still too, so the stretch of a heavy atom's bond to one of its light atoms can be several times too low. The layer's copies are spectators, and whatever the equation names is added to them. Every structure has that same count, which stay whole on the slab but are arranged anew, and its energy is taken against the layer alone, as its own search arranged it, which needn't be the lowest way. What is added can squeeze the spectators into the rest of a small cell, which can cost more than on a wide face at this coverage. Only a metal atom that is added, bare or in a complex, may bond to spectators, and not if one of its ligands is their like. Any other bond to one counts as another species, and so as another step. Whether such a layer would form, or last at a process's temperature, isn't tested here. Each reactant and product is at its lowest found, in a cell of its own with the whole layer. But Cu(hfac)(cod)* was sought by landing the free molecule, so a lower form may lie behind a barrier. A path may pass through such a form, and the values still count from the given one.", "the_layer_alone_in_rev-vdW-DF2": {"copies_by_their_bonds": {"C to 1 Al": 3}}, "search": "The learned potential PET-MAD began 18 scans and 40 guesses with the bonds half made, tried tops in 112 further arrangements of the spectators, and refined the lowest. A further search put DFT's top on the clean face among the spectators. DFT tried only the lowest few paths, and a lower one may exist. Moves between sites, of the spectators too, are taken to be faster than the step.", "known_errors": ["Against 15 barriers of small molecules on Ru, Rh, Ir and NiAl, derived from measurements (three are those of functionals that match molecular beams, one of them RPBE), the mean absolute error was 0.41 eV (46% of the mean size) in rev-vdW-DF2, 0.50 (55%) in r²SCAN+rVV10, 0.35 (39%) in optB88-vdW and 0.16 (18%) in RPBE. On average rev-vdW-DF2 put the 7 from the gas 0.56 eV (77%) too low, the 5 splittings on the surface 0.29 eV (31%) too low and the 3 recombinations 0.28 eV (22%) too high. In rev-vdW-DF2, 29 differences between them of over 0.2 eV (0.87 on average) were 58% off, and 86% had the right sign. So rev-vdW-DF2 missed our pass mark (0.2 eV and 25%, with differences under 50% off and 85% right in sign). RPBE met it. Trends between faces are barely tested. No measured case had a halogen, a precursor or a large ligand, or was on Mo or a silicide.", "In all 26 whole reactions that were checked against tabulated enthalpies (of metal halides, carbonyls and RuO₄), all four methods put the way from the gaseous precursor to the film too far uphill, by a mean 1.6 to 1.9 eV a molecule (47% to 57% of the mean size). Their spread doesn't show this error, and how it's shared among the steps is unknown.", "That check is of clean faces. Among spectators only two values were checked, water's binding among O on Ru and CO's barrier to burning among O on Rh (with 0.44 of a layer, against the measured 0.5), and the mean absolute error was 0.18 eV (20% of the mean size) in rev-vdW-DF2, 0.33 (37%) in r²SCAN+rVV10, 0.18 (21%) in optB88-vdW and 0.27 (30%) in RPBE. These are too few for a pass.", "A lower arrangement may exist. A fragment that is no step's reactant has seldom had such a start.", "Of 161 random states and tops on covered faces, a search twice as long from another seed found one lower by over 0.1 eV for 29 (18%), by 1.12 eV at most, and only a higher one for 25. It found one for 1 of the 2 that had none.", "In 14 random cases with no spin in the narrower cells, VASP's r²SCAN+rVV10 gave the saddles' heights over their two ends within 0.008 eV of this program's on average (1.0% of their mean size), and 0.04 eV at worst."], "outcome": "The top is a saddle that was converged on DFT's forces, with a negative curvature along its mode. DFT relaxations from its two sides gave the structures before and after it. Those could stop at 0.05 eV/Å, so either may be a shelf and no true minimum.", "top_above_the_reactants_eV": {"covered": {"r²SCAN+rVV10": 1.2, "optB88-vdW": 1.07, "RPBE": 0.89}}, "top_above_the_free_molecule_eV": {"covered": {"rev-vdW-DF2": -2.38, "r²SCAN+rVV10": -2.63, "optB88-vdW": -2.82, "RPBE": 0.59, "range": "3.41 eV, 162% of their mean size (0.44 eV without RPBE)", "signs": "differ, but only by RPBE's"}}, "entrance": "PET-MAD pressed the molecule through the layer onto the slab and lifted it off in several ways, and DFT relaxed only the highest point of the lowest one or two, with the height of its centre held and springs that keep its bonds from stretching far, which can raise it. A point whose layer then moved by over 0.8 Å is passed over, so the easiest way in may be lower. It lay 4.7 Å from the slab, and at -0.37 eV against the free molecule in rev-vdW-DF2. So no clear barrier over the gas was seen, but the potential may hide one further in. The layer moved by up to 0.7 Å in that relaxation, so a point further in may lie higher.", "rates": {"about": "By transition-state theory, at kT/h over the highest in free energy of the top and the two sides, with no tunnelling, diffusion or count of equivalent paths. Where two fragments meet, a constant is per site, and is to be multiplied by both coverages. The adsorbate's atoms vibrate harmonically on a rigid slab, with imaginary modes and those under 50 cm⁻¹ raised to that, which understates the entropy of what is loosely bound. They leave out the layer's own vibrations and the entropy of its arrangements. The products apart have no energy here, so no rise to them is counted.", "°C": [200, 300, 400], "forward": {"rev-vdW-DF2_zero_point_change_to_the_top_eV": -0.18, "rev-vdW-DF2_prefactor_over_the_top_at_300_°C_per_s": "2.8e+12", "log10_rate_constant_per_s": {"rev-vdW-DF2": [3.1, 4.7, 5.9], "r²SCAN+rVV10": [1.5, 3.5, 4.9], "optB88-vdW": [2.9, 4.6, 5.8], "RPBE": [4.8, 6.2, 7.2], "range": [3.3, 2.7, 2.3], "range_without_RPBE": [1.6, 1.2, 1.0]}}, "from_the_gas": {"about": "Of an ideal gas that is trapped at every collision, and then either leaves or takes this step, on 15 sites a nm². It assumes a free way to where the path begins, which may be a ready hole in the layer, so the real chance may be orders of magnitude lower.", "collisions_per_site_and_s_at_10_Pa": [4100.0, 3800.0, 3500.0], "log10_chance_per_collision_if_the_way_in_is_free": {"rev-vdW-DF2": [0.0, 0.0, 0.0], "r²SCAN+rVV10": [0.0, 0.0, 0.0], "optB88-vdW": [0.0, 0.0, 0.0], "RPBE": [-11.8, -10.9, -10.2], "range": [11.8, 10.9, 10.2], "range_without_RPBE": [0.0, 0.0, 0.0]}}}, "in_rev-vdW-DF2": {"apart": {"Cu(hfac)(cod)*": "Cu to 2 Al; O to 1 Al (×2); C to 1 Al"}, "along_the_path": {"before": {"eV_against_the_top_on_the_structures_mesh": -0.84, "parting_C12–H13_Å": 1.1, "bonded": "Cu to 1 Al; O to 1 Al (×2); C to 1 Al"}, "top": {"eV_against_the_top_on_the_structures_mesh": 0.0, "parting_C12–H13_Å": 1.41, "bonded": "Cu to 1 Al; C to 1 Al (×2); H to 1 Al; O to 1 Al (×2)"}, "after": {"eV_against_the_top_on_the_structures_mesh": -1.06, "parting_C12–H13_Å": 3.2, "bonded": "Cu to 1 Al; C to 1 Al (×2); H to 1 Al; O to 1 Al (×2)"}}, "at_the_top": {"bonds_to_the_slab_Å": {"Cu1–Al(s)": [2.56], "C12–Al(s)": [2.13], "H13–Al(s)": [1.96], "O22–Al(s)": [1.85], "C26–Al(s)": [2.1], "O27–Al(s)": [1.77]}, "own_bonds_Å": {"Cu1–C2": 2.1, "Cu1–C4": 2.11, "C2–C4": 1.39, "C4–C6": 1.52, "C6–C9": 1.56, "C9–C12": 1.52, "Cu1–H13": 1.66, "C12–C14": 1.39, "C14–C16": 1.5, "C2–C19": 1.51, "C16–C19": 1.55, "Cu1–O22": 2.06, "O22–C23": 1.36, "C23–C24": 1.35, "C24–C26": 1.48, "C26–O27": 1.41, "C26–C28": 1.52, "C28–F29": 1.38, "C28–F30": 1.36, "C28–F31": 1.36, "C23–C32": 1.51, "C32–F33": 1.37, "C32–F34": 1.36, "C32–F35": 1.36}, "bader_charge_e": -2.95, "bader_charges_e": {"Cu1": 0.38, "C2": -0.11, "C4": -0.09, "C6": 0.05, "C9": 0.03, "C12": -0.56, "C14": -0.1, "C16": 0.05, "C19": 0.05, "O22": -1.33, "C23": 0.54, "C24": -0.03, "C26": 0.06, "O27": -1.34, "C28": 1.65, "F29": -0.68, "F30": -0.62, "F31": -0.64, "C32": 1.69, "F33": -0.63, "F34": -0.64, "F35": -0.65}, "work_function_eV": {"the_layer_alone": 4.07, "with_it": 3.93}, "wavenumbers_cm-1": "758i 27 46 51 53 60 63 67 73 83 99 101 109 126 153 166 171 175 195 202 210 246 255 261 296 297 305 317 331 352 383 394 451 454 475 484 494 512 530 548 598 609 655 655 676 688 728 731 787 788 790 810 826 848 853 874 882 908 948 959 966 979 1001 1007 1019 1033 1053 1065 1068 1088 1149 1153 1166 1171 1186 1216 1233 1238 1267 1280 1290 1301 1322 1328 1330 1371 1401 1421 1434 1459 1472 1519 1636 2842 2882 2939 2947 2960 2967 2978 2994 3014 3030 3064 3091", "to_the_nearest_spectators_Å": ["H10–H(l) 2.21", "F29–H(l) 2.41", "F34–H(l) 2.62"], "structure_Å": "Cu1 0.00 0.00 2.04; C2 -0.20 0.16 4.13; H3 -1.02 -0.54 4.33; C4 -0.55 1.37 3.55; H5 -1.62 1.51 3.33; C6 0.29 2.63 3.58; H7 -0.39 3.49 3.46; H8 0.71 2.72 4.60; C9 1.43 2.77 2.54; H10 2.29 3.28 3.00; H11 1.08 3.45 1.74; C12 1.93 1.49 1.89; H13 0.79 1.14 1.12; C14 2.35 0.44 2.69; H15 2.72 -0.49 2.23; C16 2.37 0.47 4.20; H17 3.26 -0.07 4.57; H18 2.46 1.50 4.56; C19 1.11 -0.21 4.78; H20 1.24 -1.30 4.68; H21 1.04 -0.02 5.87; O22 0.15 -1.99 1.52; C23 0.33 -3.11 2.27; C24 1.43 -3.88 2.28; H25 1.39 -4.79 2.89; C26 2.68 -3.71 1.50; O27 3.00 -2.40 1.10; C28 3.82 -4.24 2.37; F29 5.05 -4.13 1.77; F30 3.95 -3.57 3.55; F31 3.66 -5.55 2.69; C32 -0.87 -3.52 3.09; F33 -0.99 -2.82 4.26; F34 -0.85 -4.83 3.44; F35 -2.04 -3.30 2.41; Al(s) -0.54 0.91 -0.29; Al(s) 2.71 1.50 -0.10; Al(s) 0.02 -1.99 -0.33; Al(s) 2.31 -4.79 -0.25; Al(s) 3.31 -1.60 -0.44; H(l) 4.01 4.34 2.11; H(l) 7.24 -3.22 2.16; H(l) -2.07 -6.82 2.25"}}, "notes": ["The two faces' tops are bound in unlike ways, so their difference includes a change of path."], "doubts": ["Some of these results are doubtful; see the notes after them."], "notes_on_the_results": {"doubts": ["Cu(hfac)(cod)*, with the layer, moves an atom of the slab by about 0.97 Å, so it doesn't simply lie on the face as that was cut.", "In rev-vdW-DF2 2 of 5 starts of Cu(hfac)(cod)* didn't stay as they were. The lowest of those became Cu(cod)* + hfac*, 0.11 eV below the given state, which may be short-lived.", "On PET-MAD 16 of 112 starts of Cu(hfac)(cod)* broke up, so it may split where it reaches the slab, as most of those starts put it in a ready hole in the layer. Its state is only the lowest that stayed whole."]}, "run_times": ["a search for a fragment's layers with the learned potential PET-MAD (266 atoms): 10,090 s on 16 vCPUs (AMD EPYC).", "anneals by molecular dynamics, and relaxations with a learned potential, and not DFT (149 atoms): 92 s on one shared H100.", "relaxations with a learned potential, and not DFT (149 atoms): 2 s on one shared H100.", "rev-vdW-DF2 relaxation of a slab in our DFT code, 5 runs (149 atoms): 176 to 1,263 s each on 16 vCPUs (AMD EPYC, Intel Xeon).", "rev-vdW-DF2 single point on a slab in our DFT code, with a search for lower electronic states, 2 runs (149 atoms): 101 to 293 s each on 16 vCPUs (AMD EPYC, Intel Xeon).", "a search for a fragment's poses with the learned potential PET-MAD (145 atoms): 3,083 s on 16 vCPUs (AMD EPYC).", "a search for a step's saddles with the learned potential PET-MAD, 3 runs (145 to 184 atoms): 2,127 to 3,488 s each on 16 vCPUs (AMD EPYC, Intel Xeon).", "a search for a fragment's poses among spectators with the learned potential PET-MAD (184 atoms): 4,749 s on 16 vCPUs (AMD EPYC).", "rev-vdW-DF2 search for a saddle and its ends in our DFT code, with the learned potential PET-MAD choosing the steps, 2 runs (184 atoms): 1,237 to 3,847 s each on 16 vCPUs (AMD EPYC, Intel Xeon).", "r²SCAN+rVV10 single point on a slab in our DFT code, with a search for lower electronic states, 2 runs (149 to 184 atoms): 313 to 610 s each on 16 vCPUs (AMD EPYC, Intel Xeon).", "optB88-vdW single point on a slab in our DFT code, with a search for lower electronic states, 2 runs (149 to 184 atoms): 80 to 136 s each on 16 vCPUs (AMD EPYC, Intel Xeon).", "RPBE single point on a slab in our DFT code, with a search for lower electronic states, 2 runs (149 to 184 atoms): 80 to 121 s each on 16 vCPUs (AMD EPYC).", "a run of our DFT code that needed more memory (184 atoms): 332 s on 16 vCPUs (AMD EPYC).", "rev-vdW-DF2 single point on a slab in our DFT code, with a search for lower electronic states (184 atoms): 217 s on 32 vCPUs (AMD EPYC).", "rev-vdW-DF2 force constants of an adsorbate by finite differences in our DFT code, 6 runs (184 atoms): 777 to 2,369 s each on 16 vCPUs (AMD EPYC, Intel Xeon)."]}